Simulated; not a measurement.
{"film": "amorphous Ga–Zn oxide (Ga:Zn = 5:1)", "defect": "an oxygen vacancy", "series": "Oxygen vacancies in amorphous Ga–Zn oxide (Ga:Zn = 5:1), from site to site", "method": "Plane-wave PAW DFT in our DFT code, at the one k-point (¼, ¼, ¼) and at the film's own fixed lattice. r²SCAN found the structures, with the middle of a smooth cutoff at 330 eV in the searches and then at 540 eV. HSE06, DD-PBE0 and HISS are single points at those structures, at 510 eV. DD-PBE0 has 1/ε∞ = 0.309 of exact exchange, by the film's calculated ε∞, and HISS is a double range-separated hybrid. An even number of electrons was relaxed without spin, and then tested for a lower magnetic state in r²SCAN, but in the hybrids only at saddles with a narrow gap. \"HSE06, relaxed\" is no single point, but has each structure converged again in HSE06. At each charge DFT relaxed starting structures about the site, and for a full shell that stayed there a learned potential proposed more. The lowest form at the site was taken, which needn't be the lowest in the cell. Where hops were searched, it then settled, step by step, into any lower minimum that it reaches with its electrons kept, either over less than 0.2 eV or, if that minimum is no hop away, by a way no higher than its lowest hop. Values are for the settled form unless they say otherwise. A vacancy lies at that O site of the perfect film which is left over when all O are matched to those by the least movement, so it can move while trapped electrons stay on some of the same metals. An ionised one often settles at another site, and its main level then includes that move. Annealing, which wasn't done, would let an ionised one find lower sites and the glass close up further about it, and so raise its levels. A formation energy has the Fermi level at the conduction edge, counts O from ½O₂ and H from ½H₂ at rest, and has Kumagai and Oba's correction for a charge's images. A level (q/q′) is the Fermi level at which those charges tie. Levels are counted from the same method's conduction edge in the perfect cell, with its atoms at rest, so a negative one is in the gap and a positive one in the band. That edge is at Γ, from a 2×2×2 mesh. Electrons that spread over more than a quarter of the atoms are the band's, and give no value. Atoms' shares and charges, lengths and harmonic wavenumbers are r²SCAN's. A free energy adds the ideal gas and three modes for each atom that comes or goes, and no other change in the film's vibrations or edges. To see whether the glass itself had relaxed, each full shell's form was undone, with any missing O put back in the best of up to 25 holes. A form one hop away wasn't, and may include such a gain. It's the end of one of the lowest few hops, and others may end lower. In, Ga and Zn count as bonded to O within 2.65, 2.35 and 2.5 Å, and to H within 2.45, 2.2 and 2.25. A bond to O is broken or made if it passes that by 0.15 Å on both sides. Coordinates are in Å from the O, the vacant site, the H or the middle of two H.", "film's_making": "The film is modelled by 8 cubic, periodic and stoichiometric cells of 174 atoms, with no surface and no hydrogen of their own. A learned potential cooled each from a melt, at 10 K/ps from 1,900 to 700 K, at no pressure. r²SCAN relaxed the cells to zero pressure, though a cube keeps a shear stress of about 1 GPa, and aged them: it put a vacancy (neutral, and +2) or a proton at each O, or a hydride beside each metal atom, relaxed, undid that and relaxed again, and kept any form that was over 0.04 eV lower with no O–O or metal–metal bond. A wider search can still find lower ones. A sputtered or ALD film isn't made so, and its structure may differ.", "known_errors": "At 34 sites r²SCAN's search was repeated with twice the effort and another seed. Of their 60 forms, 49 kept their energy within 0.05 eV. Seven came out lower, by up to 0.4 eV (about 30% of r²SCAN's gap), and four higher, by up to 0.75. Forms in five compositions were relaxed again in cells eight times as large, in r²SCAN at the lower cutoff and with no new search. Some bare vacancies then gave their electrons to the band, and fell by 0.4 to 1.5 eV (30% of r²SCAN's gap or more), so the small cell can hold forms that a film wouldn't. They were all three neutral ones whose filled level lay within 0.3 eV of the conduction edge, three of 13 from there to 0.7, and seven of nine at +1 within 0.6, but none of 13 deeper forms. With electrons kept at the defect, 39 levels moved by 0.05 eV (root mean square; 4% of that gap), and 81 formation energies by 0.06, but 20 others, in which more than five atoms move over 0.5 Å, by 0.18 (15%). At the same structures, 16 r²SCAN levels differed in VASP by 0.04 eV, and 40 formation energies by 0.07 (root mean squares; 3 and 5% of the gap). From each method's conduction edge, 29 levels lay on average 0.57 eV higher in r²SCAN than in the RPA with G₀W₀'s edge, and 0.40 higher in HSE06 (19 and 14% of G₀W₀'s gap). DD-PBE0's and HISS's differed from the RPA's by 2 and 5% of it (root mean squares), though their gaps are 17% wider. Where the ionised vacancy barely stays at its site, how far it settles depends on the search. ", "lab_check": "We found no measured thermodynamic level or formation energy of this defect in an amorphous film, so those and their trends with composition are unchecked. In crystalline ZnO, each method makes the vacancy deep, with no stable +1 charge, as is observed. Its filled level's depth there was 32% (1.0 eV) less than its absorption peak's energy in HSE06, which misses our bar of 0.8 eV, and 9 to 11% less in DD-PBE0 and HISS. With no bar set, 53 neutral vacancies' filled levels in amorphous InGaZnO₄ were compared with the mean optical depths of states in two sorts of transistor, which were put down to vacancies only by comparison with DFT. On average HSE06's were 17 and 31% too shallow, DD-PBE0's 36 and 13% too deep, and HISS's within 15%. HSE06's gap of amorphous InGaZnO₄ is 21% under measured ones, and DD-PBE0's and HISS's are 8 to 9% over.", "cell": {"atoms": "Ga60 Zn12 O102", "side_Å": 12.8, "film's_density_g/cm³": 5.2}, "site": "cell 8, site 146 (Ga2Zn), an O that was chosen at random, apart from its cell's others", "that_O_in_the_perfect_film": {"its_metals_(and_how_many_O_each_has)": "Ga at 1.79 Å (4 O), Ga at 1.96 Å (5 O), Zn at 1.97 Å (4 O)", "Bader_charge_e": -1.29, "electron's_potential_energy_over_the_mean_at_O_eV": 0.46, "atoms_within_3.5_Å_xyz": "O 0.00 0.00 0.00; Ga 0.76 1.26 1.01; Ga -1.71 0.62 -0.72; Zn 0.90 -1.69 -0.47; O -1.36 -0.59 -2.13; O -0.61 2.37 1.44; O -2.76 0.16 0.74; O -1.21 2.50 -1.18; O -0.94 -0.98 2.80; O 2.30 2.11 0.33; Ga -2.08 0.40 2.39; O 1.63 0.93 2.60; O 3.01 -0.77 0.90; O -0.52 -3.07 -0.90; O 2.47 -1.34 -1.65; O 0.67 1.26 -2.98"}, "cell's_gap_eV": {"r²SCAN": 2.38, "HSE06": 3.63, "DD-PBE0": 4.95, "HISS": 4.63, "HSE06, relaxed": 3.66}, "calculated_static_permittivity_in_the_correction": 11.0, "charges": [{"charge": "+2", "starting_structures": "29, of which 3 went to another place or bonding", "film's_change": {"furthest_move": "Ga by 2.25 Å", "move_over_0.5_Å": "7 Ga, 5 Zn and 6 O", "bonds_broken": "5 Ga–O and 6 Zn–O", "bonds_made": "5 Ga–O and 5 Zn–O"}, "atoms_within_3.5_Å_xyz": "O -1.16 -0.40 -1.81; Zn 1.13 -1.86 -0.42; Ga -2.12 0.85 -0.85; O 2.18 -0.72 1.02; O -2.73 0.24 0.74; O -0.60 2.28 1.66; O -0.83 -0.74 2.69; Ga -1.76 0.77 2.20; O -1.39 2.55 -1.03; O -0.53 -2.91 -0.94; O 2.12 2.29 0.04; Zn 1.38 2.43 -1.76; O 0.68 1.24 -3.01; Ga 3.01 0.98 1.07; O 2.52 -1.37 -1.73; Zn 1.01 -0.50 3.19", "formation_energy_eV": {"r²SCAN": 4.36, "HSE06": 4.7, "DD-PBE0": 5.9, "HISS": 5.84, "HSE06, relaxed": 4.75}, "of_which_the_images'_correction_in_r²SCAN_eV": 0.36}, {"charge": "+1", "starting_structures": "7, of which 1 gave electrons to the conduction band", "trapped_electrons": {"of_the_highest_filled_level": "Ga with 3 O has 40% (and gains 0.56 e), Zn with 3 O has 7% (and gains 0.09 e)", "closest_of_those_metals": "Ga–Zn at 3.40 Å, against 3.31 in the perfect film"}, "film's_change": {"furthest_move": "Zn by 0.78 Å", "move_over_0.5_Å": "1 Zn, 2 O and 1 Ga", "bonds_broken": "2 Ga–O and 2 Zn–O", "bonds_made": "1 Ga–O and 2 Zn–O"}, "trapped_electrons'_Kohn–Sham_level_eV": {"r²SCAN": -1.6, "HSE06": -2.29, "DD-PBE0": -3.46, "HISS": -2.97, "HSE06, relaxed": -2.24}, "formation_energy_eV": {"r²SCAN": 4.74, "HSE06": 4.89, "DD-PBE0": 5.54, "HISS": 5.65, "HSE06, relaxed": 4.9}, "of_which_the_images'_correction_in_r²SCAN_eV": 0.14}, {"charge": "0", "starting_structures": "31, of which 4 gave electrons to the conduction band", "trapped_electrons": {"of_the_highest_filled_level": "Ga with 3 O has 30% (and gains 0.86 e), Zn with 3 O has 19% (and gains 0.31 e)", "closest_of_those_metals": "Ga–Zn at 2.60 Å, against 3.31 in the perfect film"}, "film's_change": {"furthest_move": "Zn by 0.79 Å", "move_over_0.5_Å": "1 Zn, 2 Ga and 2 O", "bonds_broken": "2 Ga–O and 2 Zn–O", "bonds_made": "1 Ga–O and 2 Zn–O"}, "atoms_within_3.5_Å_xyz": "Ga 0.76 0.84 0.60; Zn 0.89 -1.58 -0.34; Ga -2.13 0.80 -0.83; O -1.37 -0.47 -1.98; O -0.68 1.98 1.32; O -2.78 0.12 0.72; O 1.92 2.20 -0.13; Ga -1.82 0.57 2.23; O -0.90 -0.95 2.70; O 1.70 0.94 2.31; O -1.34 2.47 -1.21; O -0.54 -2.98 -0.91; O 2.50 -1.33 -1.57; O 0.65 1.18 -3.14; Zn 0.90 -0.57 3.29; Zn 1.38 2.51 -1.98", "trapped_electrons'_Kohn–Sham_level_eV": {"r²SCAN": -1.51, "HSE06": -2.22, "DD-PBE0": -3.36, "HISS": -2.82, "HSE06, relaxed": -2.22}, "formation_energy_eV": {"r²SCAN": 3.74, "HSE06": 3.57, "DD-PBE0": 3.71, "HISS": 4.02, "HSE06, relaxed": 3.56}, "a_lower_form_one_hop_away": {"hop": "the vacancy moves", "barrier_in_r²SCAN_eV": 2.18, "formation_energy_eV": {"r²SCAN": 3.22, "HSE06": 3.03, "DD-PBE0": 3.13, "HISS": 3.32, "HSE06, relaxed": 3.03}}}], "level_(+2/0)_from_the_conduction_edge_eV": {"r²SCAN": -0.31, "HSE06": -0.57, "DD-PBE0": -1.09, "HISS": -0.91, "HSE06, relaxed": -0.59}, "that_level_with_the_lower_forms_one_hop_away_eV": {"r²SCAN": -0.57, "HSE06": -0.84, "DD-PBE0": -1.39, "HISS": -1.26, "HSE06, relaxed": -0.86}, "stable_charge_at_the_conduction_edge,_before_any_hop": {"r²SCAN": "0", "HSE06": "0", "DD-PBE0": "0", "HISS": "0", "HSE06, relaxed": "0"}, "those_methods_agree_on_it": true, "levels_with_every_charge_at_the_chosen_site_eV": {"(+2/+1)": {"r²SCAN": 0.38, "HSE06": 0.18, "DD-PBE0": -0.36, "HISS": -0.19, "HSE06, relaxed": 0.15}, "(+1/0)": {"r²SCAN": -1.0, "HSE06": -1.32, "DD-PBE0": -1.83, "HISS": -1.63, "HSE06, relaxed": -1.33}}, "correlation_energy_U_there,_the_second_electron's_level_less_the_first's_eV": {"r²SCAN": -1.38, "HSE06": -1.5, "DD-PBE0": -1.46, "HISS": -1.44, "HSE06, relaxed": -1.48}, "notes": ["At charge +2, the film doesn't go back once the defect is undone, but in r²SCAN stays 1.31 eV over where it began."], "note_on_the_runs": "A run of rough relaxations has up to four, with the time of all and the steps of the longest.", "run_times": ["rough r²SCAN relaxations of a search, in our DFT code, 32 runs (173 to 174 atoms): 65 to 3,560 s each on 4 vCPUs (AMD EPYC, Intel Xeon).", "relaxations with a learned potential, and not DFT, 2 runs (173 atoms): 6 to 7 s each on one shared H100.", "r²SCAN relaxation and single point, in our DFT code, 5 runs (173 to 174 atoms): 12 to 19 s each on one H100.", "single points in HSE06, DD-PBE0, HISS, with the search for lower states, in our DFT code, 4 runs (173 to 174 atoms): 37 to 90 s each on one H100.", "HSE06 relaxation and single point, in our DFT code, 4 runs (173 to 174 atoms): 20 to 41 s each on one H100.", "rough r²SCAN relaxations of a search, in our DFT code, 7 runs (173 atoms): 11 to 19 s each on one H100.", "the molecule O₂ in each method, in our DFT code (2 atoms): 44 s on one H200.", "r²SCAN force constants by finite differences, in our DFT code (174 atoms): 389 s on 8 vCPUs (AMD EPYC 9755).", "r²SCAN relaxation and single point, in our DFT code (174 atoms): 141 s on 8 vCPUs (AMD EPYC).", "single points in r²SCAN, HSE06, DD-PBE0, HISS, with the search for lower states, in our DFT code (174 atoms): 127 s on one H100.", "single points in HSE06, with the search for lower states, in our DFT code (174 atoms): 49 s on one H100."]}